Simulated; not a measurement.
{"formula": "CaAgInF6", "space_group": "P4_2nm", "property": "phonon spectrum", "method": {"name": "harmonic phonons by finite displacements in r²SCAN", "program": "The DFT code for the forces and phonopy 4.13 for the interpolation, with our own scripts for the force constants and sums", "known_error": "In our tests of r²SCAN on insulators without moments, the highest optical frequency at Γ, without any longitudinal shift, was typically 1.3% from the measured one (91 crystals) and the entropy at 298 K 1.2% (62), with nine in ten within about 6 and 4%, but one soft polar mode was 30% too low."}, "notes": ["The force constants are from frozen waves at 6 distinct wavevectors, on a superlattice that is at least 10 Å across.", "The LO–TO splitting is from Born charges and ε∞ found by perturbation theory with r²SCAN.", "The sums over the modes are given whether or not the crystal survives to each temperature, and leave out anharmonicity and thermal expansion.", "An instability between the calculated wavevectors could be missed, as could a weak one to a uniform strain.", "The Debye temperature is that of a Debye spectrum with the same mean frequency, and can lie far from the usual one, which rests on the sound waves.", "The dispersion's lines are in the reciprocal axes of the conventional cell, and run from Γ up to the wave that doubles the primitive cell. A point with * is interpolated, which is least sure for the lowest branches, and can make a real mode imaginary. At ζ = 0 the longitudinal modes have their shift for that direction.", "The remaining notes are on the crystal's structure and ground state.", "r²SCAN puts Cu's and Ag's filled d levels too high, so such a compound's gap is typically 1 to 2 eV too narrow, and can close."], "caution": "Some of these results are doubtful; see the notes after them.", "values": {"has_imaginary_modes": null, "highest_frequency_cm-1": 527, "optical_frequencies_at_gamma_cm-1": [15, 38, 38, 51, 51, 51, 73, 93, 93, 107, 111, 111, 121, 129, 132, 139, 139, 155, 155, 177, 177, 190, 197, 197, 205, 212, 226, 238, 238, 254, 258, 269, 269, 277, 283, 283, 310, 329, 363, 363, 379, 381, 388, 431, 431, 445, 445, 448, 478, 508, 527], "frequencies_at_zone_boundary_cm-1": {"M": [17, 17, 34, 34, 56, 56, 67, 67, 82, 82, 85, 85, 107, 107, 114, 114, 116, 116, 127, 127, 155, 155, 164, 164, 191, 191, 214, 214, 234, 234, 246, 246, 250, 250, 281, 281, 281, 281, 298, 298, 333, 333, 367, 367, 432, 432, 435, 435, 444, 444, 463, 463, 504, 504], "Z": [19, 19, 30, 30, 35, 35, 54, 54, 77, 77, 86, 86, 105, 105, 119, 119, 119, 119, 142, 142, 148, 148, 176, 176, 198, 198, 208, 208, 215, 215, 240, 240, 264, 264, 266, 266, 284, 284, 303, 303, 363, 363, 378, 378, 389, 389, 431, 431, 445, 445, 482, 482, 524, 524], "A": [26, 26, 38, 38, 54, 54, 79, 80, 85, 85, 86, 87, 93, 107, 107, 110, 116, 117, 124, 124, 154, 156, 158, 158, 182, 206, 215, 215, 236, 236, 247, 247, 250, 254, 269, 284, 286, 286, 295, 295, 330, 335, 367, 367, 431, 431, 432, 440, 444, 444, 460, 464, 504, 504], "X": [45, 45, 52, 52, 62, 62, 73, 73, 85, 85, 86, 86, 109, 109, 112, 112, 128, 128, 154, 154, 155, 155, 166, 166, 191, 191, 199, 199, 217, 217, 224, 224, 237, 237, 272, 272, 276, 276, 314, 314, 340, 340, 385, 385, 389, 389, 437, 437, 452, 452, 489, 489, 516, 516], "R": [48, 48, 52, 52, 63, 63, 68, 68, 85, 85, 87, 87, 108, 108, 117, 117, 130, 130, 152, 152, 155, 155, 164, 164, 183, 183, 203, 203, 216, 216, 229, 229, 234, 234, 263, 263, 294, 294, 306, 306, 342, 342, 383, 383, 390, 390, 437, 437, 450, 450, 492, 492, 514, 514]}, "dispersion_cm-1": {"(ζ, 0, 0)": {"ζ = 0": [0, 0, 0, 15, 38, 38, 51, 51, 51, 73, 93, 103, 107, 111, 114, 121, 129, 132, 139, 140, 155, 175, 177, 177, 190, 197, 202, 205, 212, 226, 238, 238, 254, 258, 269, 277, 277, 283, 304, 310, 329, 363, 364, 379, 381, 388, 431, 438, 445, 448, 478, 508, 517, 527], "ζ = 1/4*": [24, 33, 42, 51, 53, 54, 58, 63, 68, 74, 87, 96, 106, 108, 117, 118, 124, 127, 144, 153, 164, 168, 169, 173, 177, 197, 199, 212, 218, 225, 226, 226, 242, 250, 271, 272, 274, 283, 308, 313, 331, 361, 370, 381, 382, 388, 434, 437, 449, 462, 473, 502, 517, 519], "ζ = 1/2": [45, 45, 52, 52, 62, 62, 73, 73, 85, 85, 86, 86, 109, 109, 112, 112, 128, 128, 154, 154, 155, 155, 166, 166, 191, 191, 199, 199, 217, 217, 224, 224, 237, 237, 272, 272, 276, 276, 314, 314, 340, 340, 385, 385, 389, 389, 437, 437, 452, 452, 489, 489, 516, 516]}, "(ζ, ζ, 0)": {"ζ = 0": [0, 0, 0, 15, 38, 38, 51, 51, 51, 73, 93, 103, 107, 111, 114, 121, 129, 132, 139, 140, 155, 175, 177, 177, 190, 197, 202, 205, 212, 226, 238, 238, 254, 258, 269, 277, 277, 283, 304, 310, 329, 363, 364, 379, 381, 388, 431, 438, 445, 448, 478, 508, 517, 527], "ζ = 1/4*": [22, 26, 32, 53, 54, 61, 62, 69, 78, 87, 91, 91, 106, 109, 112, 115, 115, 125, 140, 151, 157, 162, 162, 174, 188, 196, 204, 210, 212, 220, 226, 238, 245, 253, 265, 276, 277, 290, 300, 314, 334, 349, 365, 385, 392, 401, 432, 444, 450, 459, 469, 492, 511, 514], "ζ = 1/2": [17, 17, 34, 34, 56, 56, 67, 67, 82, 82, 85, 85, 107, 107, 114, 114, 116, 116, 127, 127, 155, 155, 164, 164, 191, 191, 214, 214, 234, 234, 246, 246, 250, 250, 281, 281, 281, 281, 298, 298, 333, 333, 367, 367, 432, 432, 435, 435, 444, 444, 463, 463, 504, 504]}, "(0, 0, ζ)": {"ζ = 0": [0, 0, 0, 15, 38, 38, 51, 51, 51, 73, 93, 93, 107, 111, 111, 125, 129, 132, 139, 139, 155, 155, 177, 177, 190, 197, 197, 205, 212, 226, 238, 238, 258, 269, 269, 272, 283, 283, 295, 310, 363, 363, 375, 381, 388, 390, 431, 431, 445, 445, 478, 485, 522, 527], "ζ = 1/4*": [12, 12, 22, 35, 35, 41, 46, 52, 52, 80, 89, 89, 111, 115, 115, 117, 119, 126, 140, 140, 152, 152, 177, 177, 198, 198, 200, 206, 211, 224, 239, 239, 260, 267, 267, 269, 283, 283, 298, 308, 363, 363, 375, 380, 389, 390, 431, 431, 445, 445, 479, 484, 522, 526], "ζ = 1/2": [19, 19, 30, 30, 35, 35, 54, 54, 77, 77, 86, 86, 105, 105, 119, 119, 119, 119, 142, 142, 148, 148, 176, 176, 198, 198, 208, 208, 215, 215, 240, 240, 264, 264, 266, 266, 284, 284, 303, 303, 363, 363, 378, 378, 389, 389, 431, 431, 445, 445, 482, 482, 524, 524]}}, "density_of_states": {"bin_width_cm-1": 40, "percent_of_modes": [4, 13, 13, 10, 8, 12, 7, 7, 3, 7, 4, 6, 6, 0]}, "mean_frequency_cm-1": 227, "mean_frequency_by_element_cm-1": {"Ag": 85, "Ca": 230, "In": 180, "F": 259}, "debye_temperature_of_the_mean_frequency_K": 436, "widest_gap_cm-1": 14, "branch_groups": [{"branches": 40, "range_cm-1": [0, 315], "kinetic_energy_percent": {"F": 60, "Ag": 15, "Ca": 13, "In": 13}}, {"branches": 14, "range_cm-1": [329, 527], "kinetic_energy_percent": {"F": 87}}], "zero_point_energy_meV_per_atom": 42.3, "vibrational_free_energy_meV_per_atom": {"50 K": 42, "100 K": 38, "200 K": 20, "298 K": -6, "600 K": -129, "1000 K": -350}, "vibrational_entropy_J_per_K_mol_atoms": {"50 K": 4.2, "100 K": 10.7, "200 K": 22.0, "298 K": 30.3, "600 K": 46.6, "1000 K": 59.0}, "isochoric_heat_capacity_J_per_K_mol_atoms": {"50 K": 6.5, "100 K": 12.8, "200 K": 19.4, "298 K": 22.0, "600 K": 24.1, "1000 K": 24.6}, "isochoric_specific_heat_at_298_K_J_per_g_K": 0.525, "mean_on_site_force_constant_N_per_m": {"Ag": 62, "Ca": 149, "In": 343, "F": 97}, "rms_displacement_along_one_axis_at_298_K_Å": null, "rms_displacement_along_one_axis_at_0_K_Å": null, "rms_displacement_by_axis_at_298_K_Å": null}, "structure": {"cell": {"a": 5.205, "c": 10.516}, "sites": [["Ag", "2a", 0, 0, 0], ["Ca", "2a", 0, 0, 0.3303], ["In", "2a", 0, 0, 0.6659], ["F", "4c", 0.1777, 0.1777, 0.51], ["F", "4c", 0.1974, 0.1974, 0.8078], ["F", "4c", 0.2182, 0.2182, 0.179]], "relaxed_in": "r²SCAN", "starting_structure": "a calculated one from the Alexandria database"}, "ground_state": {"method": "r²SCAN", "program": "dft", "energy_above_hull_meV_per_atom": 37, "magnetic_order": "none"}, "notes_on_the_results": {"notes": ["The mode of 15 cm⁻¹ at Γ is within the calculation's noise of zero, and so might be imaginary.", "The optical frequencies at Γ are without the shift of the longitudinal modes, which takes none above the highest.", "The zone's boundary is listed only where a wave doubles the cell. The softest mode there has 56% of its kinetic energy on Ag and 28% on F, and moves the atoms mostly perpendicular to c. Ag moves furthest.", "A mode at Γ or on the zone's boundary is too soft, beside the calculation's noise, to be sure of its frequency or that it's real, so the displacements are unsettled and may be far off, and the sums at 50 to 200 K are less sure than the rest."]}, "run_times": {"this_property": ["r²SCAN single point (18 atoms, 64 k-points): 16 s on 4 vCPUs (AMD EPYC).", "r²SCAN single point, 74 runs: from 6 s (18 atoms, 64 k-points) to 33 s (36 atoms, 32 k-points) on 16 vCPUs, summing to 23 min.", "r²SCAN DFPT permittivity and Born charges with their ground state (18 atoms, 75 k-points, further k-points of its own for the field's response): 26 s on 16 vCPUs (AMD EPYC).", "phonopy, phonon spectrum and thermal properties from given force constants (18 atoms): 3 s on 4 vCPUs (AMD EPYC).", "phonopy, phonon density of states from given force constants (18 atoms): 2 s on 4 vCPUs (AMD EPYC).", "phonopy, phonon dispersion from given force constants (18 atoms): 1 s on 4 vCPUs (AMD EPYC).", "Together these used 6.2 vCPU-hours."]}}